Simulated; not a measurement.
{"formula": "Ta5RhPt4", "space_group": "P4/mmm", "property": "Bader charges", "method": {"name": "r²SCAN, with Bader's analysis of the density", "program": "our DFT code", "known_error": "In our tests on over 100 crystals, our DFT code's and VASP's mean charges of an element differed by 0.01 e in the median, and by about 0.3 e at most, in perchlorates, where our DFT code's match a calculation with all the electrons."}, "notes": ["Sites are numbered by element in the order of the structure's list, and are given only where an element's atoms differ by 0.05 e or more.", "A Bader charge is not an oxidation state: in a salt it's usually smaller, and in an alloy it also counts how the atoms share the space.", "Our own script averages the atoms' charges, and gives any maximum of the density on a bond between two like atoms of a non-metal or metalloid to those atoms.", "Electrons between the atoms, as in an electride, count as an atom's unless the density has a maximum there.", "The values leave out spin–orbit coupling."], "values": {"mean_charges_e": {"Ta": 1.15, "Rh": -1.06, "Pt": -1.17}, "charges_of_unlike_sites_e": {"Ta1": 1.17, "Ta2": 1.18, "Ta3": 1.1}, "mean_basin_volumes_Å3": {"Ta": 13.5, "Rh": 17.0, "Pt": 18.9}}, "structure": {"cell": {"a": 2.81, "c": 20.286}, "sites": [["Ta", "1a", 0, 0, 0], ["Ta", "2g", 0, 0, 0.202], ["Ta", "2g", 0, 0, 0.4046], ["Rh", "1d", 0.5, 0.5, 0.5], ["Pt", "2h", 0.5, 0.5, 0.1009], ["Pt", "2h", 0.5, 0.5, 0.3022]], "relaxed_in": "r²SCAN", "starting_structure": "a calculated one from the Alexandria database"}, "ground_state": {"method": "r²SCAN", "program": "our DFT code", "energy_above_hull_meV_per_atom": 17, "magnetic_order": "none"}, "run_times": {"this_property": ["Our DFT code, r²SCAN single point with Bader charges (10 atoms, 676 k-points): 37 s on 4 vCPUs (AMD EPYC)."]}}